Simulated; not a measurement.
{"formula": "MgIn8Ga6", "space_group": "R-3", "property": "plasma frequency and Fermi velocity", "method": {"name": "r²SCAN", "program": "The DFT code and BoltzTraP2 26.3.1", "known_error": "In our tests on 28 metals, its plasma frequencies missed the measured ones by 13% in the median and were mostly too high, most of all in the magnets Fe and FeSn, at 1.7 and 2.6 times the measured."}, "notes": ["BoltzTraP2 interpolated the bands from 16682 irreducible k-points. The sums over the Fermi surface are at 300 K, without spin–orbit coupling. The plasma frequency is Drude's, unscreened. All electrons are taken to have one mean free path λ, which isn't calculated. Correlations that make electrons heavier are left out."], "caution": "The crystal's structure or ground state is in some doubt; see the notes after the results.", "values": {"plasma_frequency_eV": 5.65, "rms_fermi_velocity_1e5_m_per_s": 8.58, "resistivity_times_mean_free_path_1e-16_ohm_m2": 14.2, "lowest_plasma_frequency_eV": 5.64, "highest_plasma_frequency_eV": 5.68, "resistivity_times_mean_free_path_along_best_axis_1e-16_ohm_m2": 13.6, "resistivity_times_mean_free_path_along_worst_axis_1e-16_ohm_m2": 14.5}, "structure": {"cell": {"a": 7.559, "c": 21.914}, "sites": [["Mg", "3a", 0, 0, 0], ["In", "6c", 0, 0, 0.3335], ["In", "18f", -0.0019, 0.3342, 0.2084], ["Ga", "18f", 0.0002, 0.6647, 0.9301]], "relaxed_in": "r²SCAN", "starting_structure": "a calculated one from the Alexandria database"}, "ground_state": {"method": "r²SCAN", "program": "dft", "energy_above_hull_meV_per_atom": 93, "magnetic_order": "none"}, "notes_on_the_results": {"notes": ["The plasma frequency is 5.64 eV in the ab plane and 5.68 along c, with a root mean square of 5.65. On their own k-mesh, these sums have 0.40 states per eV and atom at the Fermi level.", "The resistivity times λ is 14.5 × 10⁻¹⁶ Ω m² in the ab plane and 13.6 along c, with a harmonic mean of 14.2.", "The remaining notes are on the crystal's structure and ground state.", "The crystal's relaxation moved far from the starting structure."]}, "run_times": {"this_property": ["r²SCAN single point with band energies, 25 runs (15 atoms, 162 k-points): from 10 s (bands at 40 k-points) to 2.7 min (bands at 1,854 k-points) on 16 vCPUs, summing to 35 min.", "BoltzTraP2, band interpolation and Boltzmann transport, 5 runs (15 atoms, 8 bands): from 6 s (40 irreducible k-points) to 26 s (2,024 irreducible k-points) on 4 vCPUs, summing to 62 s.", "BoltzTraP2, band interpolation and Boltzmann transport, 2 runs (15 atoms, 8 bands): 1.9 min (6,564 irreducible k-points) and 19 min (16,682 irreducible k-points) on 32 vCPUs.", "Together these used 20 vCPU-hours."]}}